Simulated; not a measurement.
{"formula": "ZnGeAsP", "space_group": "I2_12_12_1", "property": "quasiparticle band gap", "method": {"name": "G₀W₀ from r²SCAN, without phonons or spin–orbit coupling, but for the values that name the coupling", "program": "dft", "known_error": "In our tests on 44 semiconductors without heavy atoms, none an oxide, G₀W₀ from r²SCAN missed the measured band gap by 0.15 eV on average, and was more often too wide."}, "notes": ["For the gap with spin–orbit coupling, each band edge is moved as the coupling moves it in r²SCAN.", "The DFT code gives the quasiparticle levels, and our own scripts extrapolate them in plane waves and k-points and interpolate them onto a denser mesh of k-points.", "Coordinates of k are in the reciprocal axes of the conventional cell."], "caution": "Some of these results are doubtful; see the notes after them.", "structure": {"cell": {"a": 5.534, "b": 5.574, "c": 10.975}, "sites": [["Zn", "4c", 0, 0.25, 0.1166], ["Ge", "4c", 0, 0.25, 0.6223], ["As", "4a", 0.7533, 0, 0.25], ["P", "4b", 0.25, 0.992, 0]], "relaxed_in": "r²SCAN", "starting_structure": "a calculated one from the Materials Project"}, "values": {"band_gap_eV": 1.68, "gap_type": "direct, or nearly so", "valence_top_at": "Γ", "conduction_bottom_at": "Γ", "least_direct_gap_eV": 1.68, "numerical_error_eV": 0.06, "quasiparticle_weight_at_valence_top": 0.77, "quasiparticle_weight_at_conduction_bottom": 0.78, "gap_between_the_same_states_in_r²SCAN_eV": 1.22, "gap_between_the_same_states_with_bare_exchange_eV": 6.6, "band_gap_with_spin_orbit_eV": 1.63, "least_direct_gap_with_spin_orbit_eV": 1.63}, "ground_state": {"method": "r²SCAN", "program": "dft", "energy_above_hull_meV_per_atom": 7, "band_gap_eV": 1.19, "magnetic_order": "none"}, "notes_on_the_results": {"notes": ["Other k-points, in another valley or along a flat band, lie so near an edge in energy that whether the gap is direct is too close to tell. Taken at face value, the conduction band is 0.05 eV higher at the zone-boundary point k = (0.5, 0.5, 0) than at Γ.", "In r²SCAN the conduction-band bottom is at the zone-boundary point k = (0.5, 0.5, 0), where G₀W₀'s band is too near its own bottom to tell which is lower.", "On 108 k-points, with the screening and the empty bands cut off at 100 eV, G₀W₀'s gap is an unconverged 1.79 eV. Extrapolating the mesh, from 32 and 108 points, changes that by +0.01 eV. Extrapolating the basis, by runs with harder PAW files and cutoffs of up to 260 eV on a coarser mesh, and by a remainder that is fitted to higher cutoffs in small cells, changes it by −0.12 eV. The numerical error is about ±0.06 eV, mostly from the basis."]}, "run_times": {"this_property": ["G₀W₀@r²SCAN quasiparticle energies with their ground state, 5 runs (8 atoms): from 9 s (4 k-points, 430 bands, 100 eV screening cutoff) to 66 s (4 k-points, 1,666 bands, 260 eV screening cutoff) on 4 vCPUs (AMD EPYC), summing to 2.9 min.", "G₀W₀@r²SCAN quasiparticle energies with their ground state (8 atoms, 108 k-points, 430 bands, 100 eV screening cutoff): 54 s on 16 vCPUs (AMD EPYC).", "r²SCAN single point with band energies (8 atoms, 72 k-points, bands at 29 k-points): 23 s on 4 vCPUs (AMD EPYC).", "r²SCAN+SOC single point with band energies (8 atoms, 72 k-points, with a search for the band edges over many further k-points): 13 s on 16 vCPUs (AMD EPYC).", "Together these used 31 vCPU-minutes."]}}